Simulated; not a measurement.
{"material": "amorphous Si₄₃H₃₆N₂₁ at 2.066 g/cm³", "nominal_atomic_percent": {"H": 36.0, "N": 21.0, "Si": 43.0}, "how_its_cells_were_made": "Learned potentials (NEPs) cooled 6 melts of about 133 atoms (starting temperature 2800 to 3300 K) at 6.1 to 120 K/ps, at the stated density. Of several coolings of each, the amorphous one of lowest energy was annealed by the learned potential PET-MAD. The amorphous ones were 4 from NEP89 and 2 from the NEP fitted to PBEsol. VASP, in r²SCAN+rVV10 without spin, then relaxed each glass's atoms at 0 K. Springs hindered gas molecules from forming while it was hot. The density is an input. So fast a quench leaves far more dangling bonds than a real film has, and the composition may really crystallise or unmix.", "cell": "Number 2 of 6. One cell's values scatter about the glass's.", "atoms_in_the_cell": {"H": 48, "N": 28, "Si": 58}, "structure": {"method": "A learned potential's quench, last relaxed in r²SCAN+rVV10 by our DFT code.", "cubic_cell_side_angstrom": 11.848, "positions_angstrom": {"H": [[7.2, 5.59, 3.52], [6.35, 2.7, 9.99], [8.33, 11.64, 5.3], [4.96, 5.83, 2.35], [9.33, 11.38, 0.33], [3.0, 9.09, 0.3], [9.16, 8.96, 11.15], [8.78, 1.52, 1.74], [11.6, 11.08, 3.95], [7.47, 10.64, 10.73], [4.73, 8.79, 6.03], [6.14, 11.56, 6.29], [7.07, 9.07, 1.44], [3.64, 2.86, 8.24], [3.09, 4.92, 8.66], [6.1, 5.15, 5.59], [9.8, 9.89, 2.8], [4.63, 4.02, 10.44], [5.3, 9.66, 0.38], [7.69, 8.01, 3.68], [8.79, 5.35, 6.61], [10.61, 10.15, 9.73], [0.89, 10.43, 8.95], [8.42, 2.02, 4.22], [1.23, 8.35, 8.29], [9.04, 7.02, 5.2], [11.33, 3.82, 7.96], [4.74, 5.45, 7.04], [0.93, 5.62, 6.55], [9.61, 0.45, 3.77], [5.72, 7.22, 4.86], [7.94, 0.93, 11.6], [8.12, 4.82, 1.59], [3.44, 7.76, 4.2], [8.86, 0.18, 9.86], [11.8, 6.49, 8.34], [5.87, 0.65, 10.73], [1.17, 5.13, 9.05], [7.66, 6.89, 1.19], [6.15, 5.5, 0.27], [10.32, 5.47, 1.68], [10.43, 7.64, 3.2], [2.98, 7.5, 6.97], [5.69, 2.83, 7.67], [1.59, 6.19, 0.45], [9.45, 6.5, 11.61], [2.2, 3.6, 6.65], [0.53, 7.61, 10.49]], "N": [[6.74, 8.13, 10.86], [10.2, 1.88, 11.3], [2.02, 0.75, 8.49], [0.69, 2.76, 10.18], [0.89, 10.68, 6.42], [4.9, 0.51, 8.24], [1.26, 0.2, 11.16], [10.9, 4.58, 10.56], [5.7, 9.38, 8.62], [11.08, 0.95, 8.74], [3.61, 1.65, 10.54], [8.38, 9.3, 8.65], [3.91, 11.71, 0.92], [6.92, 4.73, 8.39], [8.68, 2.55, 8.79], [10.62, 9.12, 5.29], [0.17, 3.52, 1.16], [9.31, 6.18, 8.99], [1.95, 1.44, 1.66], [3.74, 10.76, 10.2], [8.12, 4.36, 10.88], [4.81, 6.66, 9.31], [6.92, 7.08, 7.56], [2.82, 3.89, 0.37], [1.53, 10.85, 1.94], [11.16, 0.61, 1.74], [3.24, 10.15, 7.66], [7.16, 9.28, 5.97]], "Si": [[11.39, 3.17, 11.44], [8.54, 3.22, 5.12], [7.45, 3.55, 9.51], [11.06, 0.54, 3.49], [5.3, 8.2, 9.9], [2.89, 5.59, 0.03], [5.6, 10.33, 3.52], [0.81, 0.27, 1.01], [6.55, 8.4, 4.55], [7.06, 8.8, 7.63], [2.75, 7.71, 2.86], [1.84, 3.12, 1.58], [1.75, 10.98, 7.89], [7.05, 10.89, 5.31], [2.88, 0.11, 2.26], [3.72, 11.48, 4.36], [6.71, 4.51, 4.41], [5.78, 2.69, 1.18], [4.45, 6.87, 1.4], [6.56, 0.75, 0.19], [1.21, 9.5, 2.96], [9.44, 5.46, 10.57], [3.33, 8.87, 6.47], [0.76, 1.12, 9.66], [4.43, 1.68, 5.18], [5.89, 1.47, 7.11], [5.7, 5.93, 8.06], [0.08, 5.86, 5.35], [2.26, 2.69, 5.46], [0.13, 4.13, 9.26], [4.55, 10.7, 8.64], [1.95, 10.07, 5.12], [8.12, 5.84, 7.83], [3.12, 0.15, 11.22], [6.61, 7.83, 0.73], [3.33, 9.14, 10.7], [1.7, 7.87, 9.6], [7.19, 4.44, 0.5], [0.01, 1.96, 5.23], [7.95, 9.29, 10.36], [4.11, 3.04, 11.44], [5.0, 3.22, 3.41], [10.3, 7.46, 5.85], [10.15, 9.42, 8.52], [10.8, 9.05, 3.53], [1.35, 5.89, 3.38], [9.73, 0.87, 0.81], [10.56, 0.82, 6.99], [10.51, 7.19, 8.23], [10.76, 3.95, 4.56], [11.0, 10.36, 6.49], [3.19, 6.06, 9.6], [11.41, 4.68, 2.33], [5.43, 10.88, 1.21], [8.38, 1.91, 7.14], [2.7, 3.97, 3.57], [3.56, 1.52, 8.82], [9.67, 1.4, 9.69]]}}, "density": {"method": "It's an input.", "g_per_cm3": 2.07}, "pressure": {"method": "The static pressure at that density, in r²SCAN+rVV10 by our DFT code.", "known_error": "It was within 1.5 GPa of VASP's in 19 films. It depends on the quench, and isn't a prediction of a deposited film's stress.", "gpa": 0.5}, "thermal_conductivity": {"method": "Calculated by the harmonic theory of Allen and Feldman, in r²SCAN+rVV10 without spin, by our plane-wave PAW DFT code. That relaxed the cell's atoms again at its volume, to 0.003 eV/Å, and found its force constants by perturbation theory, at 500 eV and the k-point (¼, ¼, ¼). They were interpolated to 4×4×4 wavevectors, with the long-ranged forces of the Born charges. A mode's diffusivity sums its couplings to the others by the heat flux, and we gave that sum's delta function a Gaussian's standard deviation of 1.4 meV, which is four spacings of the lower half of the modes. The modes have Bose–Einstein statistics, and the structure is frozen at every temperature. Anharmonicity, the long free paths of sound waves, any electrons' heat and a film's interfaces are left out.", "known_error": "It failed its check, and can read far too low. For 17 films of silicon nitride, silicon and carbon at room temperature, it gave a median 0.7 of the measured value, and 0.4 to 1.0 for eight in ten. It told them apart no better than one constant does. Hydrogenated silicon came out at a third of the measured value, and a bulk diamond-like carbon at under a tenth. Three carbon films read 0.8 to 1.5 at room temperature, and 0.4 to 0.9 at 100 K.", "cautions": ["Some of these results are doubtful; see the notes after them."], "at_300_k_w_per_m_k": 0.591, "along_x_y_and_z_at_300_k_w_per_m_k": [0.613, 0.547, 0.612], "by_temperature_w_per_m_k": {"100 K": 0.304, "150 K": 0.416, "200 K": 0.493, "250 K": 0.549, "300 K": 0.591, "400 K": 0.648, "500 K": 0.683, "600 K": 0.705}, "notes_on_the_results": {"cautions": ["In this cell, halving or doubling the Gaussian changes the value at 100 K by 10%."]}}, "dielectric_response": {"method": "Perturbation theory in r²SCAN+rVV10 by our DFT code, on a shifted 2×2×2 mesh, with the ions' part from the harmonic modes at Γ. One soft mode can dominate that part in a cell.", "known_error": "These weren't checked against measurements, and defect levels in a quenched cell's gap can inflate them. In 16 cells the electronic constant was a median 7% above that of a method in VASP, and the static one 11%.", "electronic_dielectric_constant": 5.47, "static_dielectric_constant": 7.64, "mean_born_charges_e": {"H": -0.52, "N": -2.67, "Si": 1.72}}, "run_times": ["r²SCAN+rVV10 relaxation, perturbation theory with a field and Allen–Feldman sums in our DFT code (134 atoms): 2,038 s on 16 vCPUs (AMD EPYC)."]}